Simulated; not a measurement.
{"formula": "LuUCu4Si4", "space_group": "P4/mmm", "property": "electric field gradients and quadrupole couplings", "method": {"name": "r²SCAN", "program": "dft", "known_error": "In our tests on 74 crystals, none a known magnet or with a U, 83 quadrupole couplings lay typically 10% from the measured ones, but small ones can be far off, and in four salts with nearly degenerate d orbitals Fe's Mössbauer splittings were mostly 1.6 to 3 times too large."}, "notes": ["The gradients are for atoms at rest. Vzz is the tensor's principal value of largest size. A coupling is the size of eQVzz/h, for the isotope's tabulated quadrupole moment Q (Stone, IAEA, INDC(NDS)-0833, 2021). A site's number counts its element's sites in the structure's order.", "Spin–orbit coupling is left out, which can move the gradients at and beside Lu and U. In our tests it moved some heavy elements' by next to nothing, and Bi's in Bi₂Se₃ by over half.", "The gradients are those of the magnetic state, whose order, uneven filling of the orbitals or slight distortion can give a site a gradient or an asymmetry that the structure's symmetry forbids. Where it makes a site's atoms differ, the largest is given. An NQR line leaves out the hyperfine field of that order, which would split it.", "The remaining notes are on the crystal's structure and ground state.", "A partly filled 5f shell has several states in r²SCAN, and a calculation can end in one that is up to 0.1 eV per atom above the lowest, with another gap and another ranking of the magnetic orders. In our tests, r²SCAN's volumes for metals with moments on uranium ran from 4% too small to 7% too large.", "DFT can miss strong correlation in the 5f bands of uranium, so the real states at the Fermi level may be quite different.", "r²SCAN can give a metal moments that are too large, or that the real one lacks, and can choose the wrong order."], "caution": "Some of these results are doubtful; see the notes after them.", "structure": {"cell": {"a": 3.938, "c": 9.945}, "sites": [["Lu", "1a", 0, 0, 0], ["U", "1d", 0.5, 0.5, 0.5], ["Cu", "4i", 0, 0.5, 0.2447], ["Si", "2g", 0, 0, 0.381], ["Si", "2h", 0.5, 0.5, 0.1169]], "relaxed_in": "r²SCAN", "starting_structure": "a guess, made by putting other elements into another crystal's structure, and relaxing or resizing it with learned potentials"}, "values": {"sites": {"Lu": {"Vzz_1e21_V_per_m2": 0.42, "asymmetry": 0.0, "isotope": "175Lu", "quadrupole_coupling_size_MHz": 35.2, "highest_NQR_line_MHz": 7.55}, "U": {"Vzz_1e21_V_per_m2": null}, "Cu": {"Vzz_1e21_V_per_m2": -1.37, "asymmetry": 0.78, "Vzz_axis": "along c", "isotope": "63Cu", "quadrupole_coupling_size_MHz": 7.27, "highest_NQR_line_MHz": 3.99}, "Si1": {"Vzz_1e21_V_per_m2": 2.52, "asymmetry": 0.0}, "Si2": {"Vzz_1e21_V_per_m2": 1.16, "asymmetry": 0.0}}}, "ground_state": {"method": "r²SCAN", "program": "dft", "energy_above_hull_meV_per_atom": 0, "magnetic_order": "antiferromagnetic", "kind_of_order_is_decided_in_this_method": false}, "notes_on_the_results": {"notes": ["In 10²¹ V/m², Vzz comes out as +18.0 (asymmetry 0.00) at U. That isn't given as a value, since the f shell may be partly filled, and this calculation can't be relied on for which of its orbitals are filled.", "By Löwdin's projections, Cu's d orbitals hold 9.68 electrons, and dxy + dx²−y² − (dxz + dyz)/2 − dz² is +0.03, with z along the axis of Vzz. These counts move charge from anions to cations, so they compare only between sites with like neighbours, and to about 0.03 electron. A positive imbalance makes Vzz more positive, but uneven p orbitals, which aren't counted, often outweigh it.", "At Lu, Si1 and Si2, a coarser mesh of k-points may change the gradient by up to a quarter, or by 0.04 × 10²¹ V/m² where it is small.", "The remaining notes are on the crystal's structure and ground state.", "The ground state's moments on uranium are the spins alone, without the orbital moments that spin–orbit coupling brings. The real moments on uranium, and their order, may be quite different, and in many such metals they vanish.", "The magnetic order is undecided, since the lowest states are too close to rank with confidence."]}, "run_times": {"this_property": ["r²SCAN single point with electric field gradients, 2 runs (20 atoms, spin-polarised): 32 s (324 k-points) and 1.8 min (676 k-points) on 16 vCPUs.", "r²SCAN single point (20 atoms, 400 k-points, spin-polarised): 1.9 min on 16 vCPUs (Intel Xeon).", "Together these used 67 vCPU-minutes."]}}